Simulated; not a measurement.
{"material": "amorphous SiO₂/largely crystalline HfO₂ with an oxide layer of 75% Sc and 25% Gd", "family": "dipole layers between amorphous silica and largely crystalline hafnia", "design": {"dopant": "Sc", "codopant": "Gd", "share": 25}, "added_cations_1e14_per_cm2": {"Gd": 1.81, "Sc": 5.44}, "method": "Learned potentials made this structure. NEP89 quenched the two films, and PET-MAD relaxed them, and then, with every mass set to 25 u, melted the middle of the stack at 5000 K, held it at 3200 K for 4.5 ps, cooled it to 1400 K in 9 ps and then to 100 K, and relaxed it. r²SCAN in VASP at 420 eV (PAW, Γ point, dipole correction) then relaxed it for up to 12 steps, towards 0.12 eV/Å. Atoms tagged 0 stayed where the potentials put them, and those tagged 2 moved as one body. A threshold shift is the vacuum step of a blank, which is the same stack with a layer of HfO₂, less this stack's. The learned potential is poor for open 4f shells, so it melted Y in place of Gd, and only the DFT relaxation tells the two apart. There Gd is trivalent, with its 4f electrons held in the core, so their levels are left out of the gap. Our DFT code has no PAW file of Eu, Gd or Yb with 4f in the core, so VASP calculated these cells. The undoped ones are our DFT code's.", "check_against_measurements": "This method missed its check: for six elements, differences between mean shifts were 0.32 V off, where 0.25 was allowed and predicting no change gives 0.44. That supports a large change's direction, and not its size. The other quantities are unchecked. Measured with Gd alone, in other stacks: about −0.35 V from a cap of unknown dose, though +0.11 V without the gate's silicon overlayer (Caraveo-Frescas et al., Applied Physics Letters, 2012). Measured with Sc alone, in other stacks: −0.05 V for a whole film of its oxide, with fixed charge taken out (Adachi et al., ECS Transactions 11(4), 157, 2007).", "limits": "There is no silicon channel, gate metal or fixed charge, and the layer was put at the interface by hand. The potentials have no explicit long-range electrostatics. PET-MAD's energies favour large dipoles more than r²SCAN's do, so it probably exaggerates differences between layers. The slab's free faces can set its gap. The melt's height is fixed by an assumed volume for each oxide, which the added thickness mostly repeats.", "note": "This is one small glass. Its step scatters from glass to glass by 0.6 to 1.2 V, depending on the layer, so only the mean of many is a prediction. A state's shares are of its weight inside VASP's PAW spheres, and another division would give other shares.", "zero_of_the_shifts": "The blank only adds HfO₂ to HfO₂, which should shift nothing, yet its vacuum step lies 0.26 ± 0.05 V from that of the stack with no layer, for an unknown cause. So the zero of these shifts is unsure by about that much, and those from the blank were mostly more negative than the measured ones.", "threshold_shift_of_all_cells_V": {"mean": -0.302, "standard_error": 0.073, "cells": 128, "mean_from_the_stack_with_no_layer": -0.037}, "r2SCAN": {"vacuum_step_hafnia_less_silica_eV": -1.722, "slab_gap_eV": 3.302, "highest_filled_state_shares": {"Si": 0.0, "O": 0.93, "Hf": 0.01, "Sc": 0.04, "Gd": 0.01}, "lowest_empty_state_shares": {"Si": 0.0, "O": 0.24, "Hf": 0.74, "Sc": 0.01, "Gd": 0.0}, "threshold_shift_V": -0.061, "largest_force_left_eV_per_angstrom": 0.262, "dopants": {"Gd": {"effective_coordination_number": 5.21, "oxygen_bond_angstrom": 2.285, "share_of_its_oxygens_on_Si": 0.5, "share_of_its_oxygens_on_Hf": 0.6}, "Sc": {"effective_coordination_number": 4.97, "oxygen_bond_angstrom": 2.106, "share_of_its_oxygens_on_Si": 0.27, "share_of_its_oxygens_on_Hf": 0.77}}, "Si_O_Si_bridges": 43, "oxygens_on_one_Si": 10, "O_O_bonds": 0}, "structure_from_the_learned_potentials": {"cell_angstrom": [10.5, 10.5, 29.0], "elements": "Si Si Si O O Si O Si O O O O O Si O Si O Si O O O Si O O Si O O O O O Si Si Si O Si Si O Si O O O O Si O Si O O O O O Si Si O O O Si Si O O O Si O O Si O O O O O O O O O O Hf O Hf Hf Hf O O Hf O O O O O O Hf Hf O Hf Hf O O Hf Hf O O Hf Hf Hf O O O Hf O Hf O Hf Hf O O O O O Hf O O Hf O O O O O O O O O O Hf O O O O O Hf O O Hf O O O Hf O O O O Sc O O O Sc Gd Sc Sc Sc Gd Sc O O O O O", "tags": "01111111100001010101110111110010001100111110011111000000000100001001011121112222112112211221212212122121211122121112112211112121121122212122222111111111111111111111", "positions_angstrom": [[6.223, 4.49, 6.674], [5.342, 4.419, 9.435], [8.793, 2.406, 10.944], [3.098, 2.736, 12.113], [9.13, 6.423, 12.752], [2.518, 5.48, 9.892], [1.149, 4.894, 9.282], [9.798, 6.724, 14.214], [10.317, 7.452, 10.624], [4.187, 0.811, 6.024], [7.568, 8.087, 6.125], [6.368, 3.982, 8.202], [7.666, 4.291, 5.926], [4.875, 8.182, 12.488], [9.73, 7.758, 7.606], [4.488, 2.171, 11.498], [4.166, 2.169, 8.218], [8.367, 10.487, 12.245], [9.373, 4.705, 7.861], [8.103, 3.224, 12.141], [2.158, 9.154, 14.709], [2.006, 8.226, 13.353], [4.89, 8.663, 6.479], [0.847, 7.173, 13.864], [9.045, 7.586, 11.624], [6.037, 5.694, 10.118], [7.722, 7.448, 10.767], [7.211, 10.363, 11.064], [3.679, 10.112, 8.317], [10.27, 10.38, 7.334], [7.491, 0.206, 9.474], [9.988, 9.17, 8.348], [6.169, 7.696, 6.934], [6.127, 0.39, 8.499], [6.301, 7.276, 10.064], [3.007, 4.254, 12.77], [9.416, 6.224, 5.577], [9.2, 7.764, 6.072], [9.862, 3.418, 10.288], [1.769, 4.354, 13.798], [3.458, 7.482, 13.064], [2.741, 5.166, 11.461], [1.262, 8.155, 10.341], [8.571, 9.499, 9.025], [10.389, 3.931, 8.873], [5.123, 8.045, 10.882], [8.078, 1.734, 9.617], [5.28, 3.29, 10.605], [2.386, 7.102, 9.846], [9.088, 9.05, 12.346], [9.216, 4.729, 6.23], [3.746, 9.859, 6.697], [6.428, 7.874, 8.558], [5.076, 3.48, 6.069], [2.205, 9.547, 6.156], [0.645, 10.102, 6.001], [0.906, 2.618, 6.331], [0.977, 9.071, 8.968], [0.717, 1.18, 5.529], [3.817, 4.913, 9.057], [3.995, 2.358, 6.598], [5.842, 6.102, 6.636], [2.51, 2.918, 6.205], [4.596, 0.791, 8.98], [4.279, 0.891, 10.541], [0.59, 2.769, 7.951], [10.373, 3.712, 5.654], [1.656, 8.802, 11.825], [10.183, 8.895, 5.306], [6.024, 2.232, 15.339], [5.437, 1.842, 12.747], [4.433, 4.576, 13.532], [9.809, 4.583, 21.872], [0.904, 6.538, 17.206], [8.32, 0.925, 15.61], [1.409, 3.111, 19.568], [1.06, 0.448, 22.165], [6.309, 8.357, 23.262], [2.805, 3.11, 23.264], [6.309, 9.831, 21.873], [9.699, 1.596, 18.263], [9.779, 2.962, 19.576], [6.308, 1.858, 21.679], [1.089, 0.382, 19.971], [5.748, 7.371, 16.269], [4.557, 1.814, 23.637], [1.058, 1.819, 23.637], [4.091, 3.221, 19.798], [6.007, 3.988, 19.438], [9.808, 3.112, 23.265], [2.81, 9.833, 21.879], [7.734, 8.205, 20.166], [6.305, 3.109, 23.264], [6.741, 5.183, 15.062], [1.058, 7.067, 23.638], [9.812, 8.361, 23.266], [5.354, 0.494, 14.353], [2.809, 1.861, 21.679], [6.344, 5.053, 17.823], [4.558, 0.447, 22.164], [4.556, 5.695, 22.158], [9.944, 6.342, 18.727], [6.312, 7.107, 21.675], [3.455, 7.884, 17.98], [8.054, 1.814, 23.636], [10.153, 10.17, 18.534], [8.529, 3.005, 15.533], [2.725, 4.672, 19.348], [8.059, 7.064, 23.631], [1.058, 5.7, 22.162], [5.168, 6.943, 18.086], [1.054, 4.261, 23.691], [7.722, 2.995, 19.869], [5.837, 2.329, 18.157], [8.137, 6.181, 20.038], [4.557, 4.255, 23.685], [8.07, 4.867, 16.476], [9.526, 8.324, 19.193], [9.814, 1.863, 21.681], [2.809, 8.359, 23.264], [4.788, 9.699, 12.977], [3.076, 6.473, 15.578], [1.315, 2.919, 15.854], [6.436, 8.299, 18.768], [8.057, 4.256, 23.687], [8.51, 6.662, 17.252], [9.811, 9.833, 21.878], [4.568, 0.5, 20.049], [8.025, 10.377, 20.029], [6.308, 4.58, 21.872], [2.127, 7.997, 16.547], [3.664, 1.1, 15.242], [4.56, 7.062, 23.631], [2.807, 7.11, 21.677], [9.819, 7.113, 21.678], [9.483, 4.416, 18.209], [8.057, 5.695, 22.16], [2.947, 1.428, 17.619], [2.805, 4.583, 21.876], [8.058, 0.445, 22.164], [4.56, 9.504, 23.689], [8.057, 9.505, 23.69], [1.061, 9.509, 23.694], [2.796, 1.468, 19.562], [7.735, 0.55, 13.636], [3.182, 4.424, 17.424], [9.472, 1.108, 11.726], [10.229, 0.976, 14.979], [4.985, 6.331, 14.653], [6.602, 10.082, 15.658], [8.952, 7.858, 14.951], [8.731, 10.004, 17.035], [7.623, 8.362, 16.283], [10.377, 3.08, 14.24], [1.719, 0.901, 15.933], [4.406, 2.484, 16.672], [6.433, 1.067, 19.582], [6.555, 3.562, 13.615], [1.785, 4.928, 15.922], [4.619, 5.692, 19.836], [9.856, 5.29, 15.071], [5.96, 7.323, 13.296], [1.034, 5.725, 19.946], [1.113, 9.746, 17.236]]}, "structure_after_r2SCAN": {"cell_angstrom": [10.5, 10.5, 29.0], "elements": "Si Si Si O O Si O Si O O O O O Si O Si O Si O O O Si O O Si O O O O O Si Si Si O Si Si O Si O O O O Si O Si O O O O O Si Si O O O Si Si O O O Si O O Si O O O O O O O O O O Hf O Hf Hf Hf O O Hf O O O O O O Hf Hf O Hf Hf O O Hf Hf O O Hf Hf Hf O O O Hf O Hf O Hf Hf O O O O O Hf O O Hf O O O O O O O O O O Hf O O O O O Hf O O Hf O O O Hf O O O O Sc O O O Sc Gd Sc Sc Sc Gd Sc O O O O O", "tags": "01111111100001010101110111110010001100111110011111000000000100001001011121112222112112211221212212122121211122121112112211112121121122212122222111111111111111111111", "positions_angstrom": [[6.223, 4.49, 6.674], [5.327, 4.394, 9.418], [8.879, 2.306, 10.928], [3.052, 2.664, 12.014], [9.18, 6.278, 12.612], [2.529, 5.464, 9.824], [1.137, 4.9, 9.261], [9.816, 6.55, 14.092], [10.33, 7.383, 10.531], [4.187, 0.811, 6.024], [7.568, 8.087, 6.125], [6.368, 3.982, 8.202], [7.666, 4.291, 5.926], [4.846, 8.127, 12.405], [9.73, 7.758, 7.606], [4.463, 2.121, 11.452], [4.166, 2.169, 8.218], [8.389, 10.369, 12.185], [9.373, 4.705, 7.861], [8.314, 3.094, 12.213], [2.158, 9.036, 14.617], [2.003, 8.108, 13.271], [4.89, 8.663, 6.479], [0.868, 7.035, 13.793], [9.066, 7.487, 11.541], [6.005, 5.665, 10.122], [7.727, 7.389, 10.714], [7.205, 10.291, 11.039], [3.679, 10.112, 8.317], [10.27, 10.38, 7.334], [7.477, 0.178, 9.462], [9.988, 9.17, 8.348], [6.169, 7.696, 6.934], [6.127, 0.39, 8.499], [6.296, 7.242, 10.037], [2.967, 4.177, 12.667], [9.416, 6.224, 5.577], [9.2, 7.764, 6.072], [9.913, 3.343, 10.273], [1.687, 4.264, 13.633], [3.454, 7.373, 12.965], [2.766, 5.13, 11.383], [1.272, 8.109, 10.286], [8.571, 9.499, 9.025], [10.389, 3.931, 8.873], [5.106, 8.022, 10.809], [8.068, 1.704, 9.638], [5.272, 3.257, 10.587], [2.411, 7.083, 9.772], [9.111, 8.938, 12.289], [9.216, 4.729, 6.23], [3.746, 9.859, 6.697], [6.428, 7.874, 8.558], [5.076, 3.48, 6.069], [2.205, 9.547, 6.156], [0.645, 10.102, 6.001], [0.906, 2.618, 6.331], [0.977, 9.071, 8.968], [0.717, 1.18, 5.529], [3.815, 4.877, 8.988], [3.995, 2.358, 6.598], [5.842, 6.102, 6.636], [2.51, 2.918, 6.205], [4.596, 0.791, 8.98], [4.253, 0.835, 10.523], [0.59, 2.769, 7.951], [10.373, 3.712, 5.654], [1.642, 8.731, 11.778], [10.183, 8.895, 5.306], [5.99, 2.096, 15.223], [5.434, 1.743, 12.657], [4.388, 4.447, 13.449], [9.814, 4.24, 21.573], [0.869, 6.334, 17.019], [8.298, 0.749, 15.529], [1.406, 2.781, 19.318], [1.065, 0.105, 21.866], [6.314, 8.014, 22.963], [2.81, 2.767, 22.965], [6.314, 9.487, 21.574], [9.662, 1.339, 18.034], [9.774, 2.716, 19.326], [6.314, 1.515, 21.38], [1.09, 0.065, 19.717], [5.683, 7.189, 16.132], [4.562, 1.47, 23.338], [1.064, 1.475, 23.338], [4.078, 2.888, 19.503], [6.001, 3.685, 19.176], [9.814, 2.769, 22.965], [2.815, 9.49, 21.58], [7.709, 7.892, 19.914], [6.311, 2.766, 22.965], [6.758, 5.105, 14.912], [1.064, 6.723, 23.339], [9.817, 8.018, 22.967], [5.351, 0.383, 14.225], [2.814, 1.518, 21.38], [6.32, 4.815, 17.612], [4.564, 0.104, 21.865], [4.562, 5.352, 21.858], [9.947, 6.098, 18.507], [6.317, 6.764, 21.376], [3.404, 7.64, 17.847], [8.06, 1.471, 23.336], [10.099, 9.899, 18.341], [8.478, 2.838, 15.364], [2.714, 4.337, 19.124], [8.065, 6.721, 23.332], [1.063, 5.357, 21.862], [5.097, 6.681, 17.902], [1.06, 3.918, 23.392], [7.732, 2.734, 19.618], [5.849, 2.065, 17.914], [8.124, 5.884, 19.782], [4.562, 3.912, 23.386], [8.051, 4.674, 16.314], [9.515, 8.045, 18.981], [9.82, 1.52, 21.382], [2.815, 8.016, 22.965], [4.685, 9.634, 12.877], [3.051, 6.29, 15.434], [1.296, 2.708, 15.624], [6.384, 8.014, 18.575], [8.062, 3.913, 23.388], [8.492, 6.449, 17.08], [9.816, 9.49, 21.578], [4.567, 0.182, 19.771], [8.042, 10.073, 19.77], [6.313, 4.237, 21.573], [2.095, 7.788, 16.409], [3.636, 0.986, 15.01], [4.565, 6.719, 23.332], [2.813, 6.767, 21.378], [9.825, 6.769, 21.379], [9.489, 4.176, 17.973], [8.063, 5.352, 21.861], [2.913, 1.148, 17.373], [2.811, 4.24, 21.577], [8.064, 0.102, 21.865], [4.566, 9.16, 23.39], [8.062, 9.162, 23.391], [1.066, 9.166, 23.395], [2.788, 1.14, 19.297], [7.723, 0.446, 13.55], [3.169, 4.173, 17.196], [9.527, 0.962, 11.657], [10.162, 0.778, 14.842], [4.947, 6.208, 14.492], [6.566, 9.928, 15.525], [8.965, 7.685, 14.813], [8.681, 9.76, 16.878], [7.561, 8.155, 16.089], [10.296, 2.878, 13.986], [1.689, 0.656, 15.702], [4.316, 2.337, 16.461], [6.438, 0.757, 19.288], [6.59, 3.439, 13.527], [1.71, 4.72, 15.715], [4.599, 5.36, 19.609], [9.845, 5.104, 14.917], [5.96, 7.302, 13.211], [1.022, 5.381, 19.694], [1.051, 9.497, 17.047]]}, "run_times": ["melt and quench of 2 cells with the learned potential PET-MAD, 64 runs (164 atoms): 2,049 to 6,253 s each on 4 vCPUs (AMD EPYC, Intel Xeon).", "r²SCAN relaxation in VASP, 128 runs (164 atoms): 1,185 to 4,456 s each on 16 vCPUs (AMD EPYC, Intel Xeon).", "HSE06 single point in VASP, 4 runs (164 atoms): 1,251 to 1,996 s each on 16 vCPUs (AMD EPYC, Intel Xeon)."]}